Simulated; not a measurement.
{"series": "Responses to fields and strains: Fluorite oxides with 1 S on anion sites, in a cell of 32 formula units, stress-free", "what_changes": "the host", "about": "These values are gathered from the members' own records, and the series may have further members that aren't given here. A pair of members is compared in the methods that have both. The methods disagree on it if two put it in opposite orders, each by more than any stated margin, and it's otherwise too close to tell if one is within that margin. Signs are counted likewise. A percentage is null where the mean size is within the margin. Agreement between methods doesn't show that they're right.", "quantities": [{"quantity": "the polar phase's mean static permittivity", "methods_and_checks": ["DFT, for one domain at 0 K, from structures that the learned potential PET-MAD proposed. Each functional has its own relaxations. Against measurements, the static permittivity of stress-free cells in r²SCAN+rVV10 had errors of −31 to +145% (8 values) in HfO2 and its alloys and −11 to +27% (6 values) in ZrO2 and its alloys."], "members": [{"member": "Hf0.5Zr0.5O2", "r²SCAN+rVV10": 23.4, "r²SCAN": 24.2, "PBEsol": 24.7, "LDA": 23.1, "HSE06": 23.3}, {"member": "HfO2", "r²SCAN+rVV10": 21.4, "r²SCAN": 22.2, "PBEsol": 22.8, "LDA": 21.5, "HSE06": 21.3}, {"member": "ZrO2", "r²SCAN+rVV10": 25.5, "r²SCAN": 26.4, "PBEsol": 26.7, "LDA": 24.8, "HSE06": 25.3}], "agreement": {"margin": 0.2, "all methods": {"on_each_member's_sign": {"agree": 3, "disagree": 0}, "on_each_pair's_order": {"agree": 3, "disagree": 0}}, "r²SCAN against r²SCAN+rVV10": {"on_each_member's_sign": {"agree": 3, "disagree": 0}, "on_each_pair's_order": {"agree": 3, "disagree": 0}, "mean_difference": 0.833, "mean_absolute_difference_as_percent_of_the_mean_size": 3.6, "mean_absolute_difference_in_changes_between_members_as_percent_of_their_mean_size": 2.4}, "PBEsol against r²SCAN+rVV10": {"on_each_member's_sign": {"agree": 3, "disagree": 0}, "on_each_pair's_order": {"agree": 3, "disagree": 0}, "mean_difference": 1.3, "mean_absolute_difference_as_percent_of_the_mean_size": 5.5, "mean_absolute_difference_in_changes_between_members_as_percent_of_their_mean_size": 4.9}, "LDA against r²SCAN+rVV10": {"on_each_member's_sign": {"agree": 3, "disagree": 0}, "on_each_pair's_order": {"agree": 3, "disagree": 0}, "mean_difference": -0.3, "mean_absolute_difference_as_percent_of_the_mean_size": 1.6, "mean_absolute_difference_in_changes_between_members_as_percent_of_their_mean_size": 19.5}, "HSE06 against r²SCAN+rVV10": {"on_each_member's_sign": {"agree": 3, "disagree": 0}, "on_each_pair's_order": {"agree": 3, "disagree": 0}, "mean_difference": -0.133, "mean_absolute_difference_as_percent_of_the_mean_size": 0.6, "mean_absolute_difference_in_changes_between_members_as_percent_of_their_mean_size": 2.4}}}, {"quantity": "the polar phase's e33, in C/m²", "methods_and_checks": ["DFT, for one domain at 0 K, from structures that the learned potential PET-MAD proposed. Each functional has its own relaxations. Signs are for an axis along the polarisation, as counted from the fluorite structure. This quantity wasn't checked against measurements in HfO2 or ZrO2."], "members": [{"member": "Hf0.5Zr0.5O2", "r²SCAN+rVV10": -1.58, "r²SCAN": -1.45, "PBEsol": -1.48, "LDA": -1.65, "HSE06": -1.46}, {"member": "HfO2", "r²SCAN+rVV10": -1.49, "r²SCAN": -1.39, "PBEsol": -1.42, "LDA": -1.54, "HSE06": -1.43}, {"member": "ZrO2", "r²SCAN+rVV10": -1.71, "r²SCAN": -1.57, "PBEsol": -1.6, "LDA": -1.8, "HSE06": -1.54}], "agreement": {"margin": 0.015, "all methods": {"on_each_member's_sign": {"agree": 3, "disagree": 0}, "on_each_pair's_order": {"agree": 3, "disagree": 0}}, "r²SCAN against r²SCAN+rVV10": {"on_each_member's_sign": {"agree": 3, "disagree": 0}, "on_each_pair's_order": {"agree": 3, "disagree": 0}, "mean_difference": 0.123, "mean_absolute_difference_as_percent_of_the_mean_size": 7.7, "mean_absolute_difference_in_changes_between_members_as_percent_of_their_mean_size": 18.2}, "PBEsol against r²SCAN+rVV10": {"on_each_member's_sign": {"agree": 3, "disagree": 0}, "on_each_pair's_order": {"agree": 3, "disagree": 0}, "mean_difference": 0.0933, "mean_absolute_difference_as_percent_of_the_mean_size": 5.9, "mean_absolute_difference_in_changes_between_members_as_percent_of_their_mean_size": 18.2}, "LDA against r²SCAN+rVV10": {"on_each_member's_sign": {"agree": 3, "disagree": 0}, "on_each_pair's_order": {"agree": 3, "disagree": 0}, "mean_difference": -0.07, "mean_absolute_difference_as_percent_of_the_mean_size": 4.4, "mean_absolute_difference_in_changes_between_members_as_percent_of_their_mean_size": 18.2}, "HSE06 against r²SCAN+rVV10": {"on_each_member's_sign": {"agree": 3, "disagree": 0}, "on_each_pair's_order": {"agree": 3, "disagree": 0}, "mean_difference": 0.117, "mean_absolute_difference_as_percent_of_the_mean_size": 7.3, "mean_absolute_difference_in_changes_between_members_as_percent_of_their_mean_size": 50.0}}}, {"quantity": "the polar phase's d33 with its plane clamped, in pm/V", "methods_and_checks": ["DFT, for one domain at 0 K, from structures that the learned potential PET-MAD proposed. Each functional has its own relaxations. Signs are for an axis along the polarisation, as counted from the fluorite structure. This quantity wasn't checked against measurements in HfO2 or ZrO2."], "members": [{"member": "Hf0.5Zr0.5O2", "r²SCAN+rVV10": -4.24, "r²SCAN": -3.87, "PBEsol": -4.14, "LDA": -4.45, "HSE06": -3.78}, {"member": "HfO2", "r²SCAN+rVV10": -3.83, "r²SCAN": -3.55, "PBEsol": -3.81, "LDA": -3.99, "HSE06": -3.61}, {"member": "ZrO2", "r²SCAN+rVV10": -4.83, "r²SCAN": -4.37, "PBEsol": -4.64, "LDA": -5.08, "HSE06": -4.11}], "agreement": {"margin": 0.05, "all methods": {"on_each_member's_sign": {"agree": 3, "disagree": 0}, "on_each_pair's_order": {"agree": 3, "disagree": 0}}, "r²SCAN against r²SCAN+rVV10": {"on_each_member's_sign": {"agree": 3, "disagree": 0}, "on_each_pair's_order": {"agree": 3, "disagree": 0}, "mean_difference": 0.37, "mean_absolute_difference_as_percent_of_the_mean_size": 8.6, "mean_absolute_difference_in_changes_between_members_as_percent_of_their_mean_size": 18.0}, "PBEsol against r²SCAN+rVV10": {"on_each_member's_sign": {"agree": 3, "disagree": 0}, "on_each_pair's_order": {"agree": 3, "disagree": 0}, "mean_difference": 0.103, "mean_absolute_difference_as_percent_of_the_mean_size": 2.4, "mean_absolute_difference_in_changes_between_members_as_percent_of_their_mean_size": 17.0}, "LDA against r²SCAN+rVV10": {"on_each_member's_sign": {"agree": 3, "disagree": 0}, "on_each_pair's_order": {"agree": 3, "disagree": 0}, "mean_difference": -0.207, "mean_absolute_difference_as_percent_of_the_mean_size": 4.8, "mean_absolute_difference_in_changes_between_members_as_percent_of_their_mean_size": 9.0}, "HSE06 against r²SCAN+rVV10": {"on_each_member's_sign": {"agree": 3, "disagree": 0}, "on_each_pair's_order": {"agree": 3, "disagree": 0}, "mean_difference": 0.467, "mean_absolute_difference_as_percent_of_the_mean_size": 10.9, "mean_absolute_difference_in_changes_between_members_as_percent_of_their_mean_size": 50.0}}}, {"quantity": "the tetragonal phase's mean static permittivity", "methods_and_checks": ["DFT, for one domain at 0 K, from structures that the learned potential PET-MAD proposed. Each functional has its own relaxations. Against measurements, the static permittivity of stress-free cells in r²SCAN+rVV10 had errors of −31 to +145% (8 values) in HfO2 and its alloys and −11 to +27% (6 values) in ZrO2 and its alloys."], "members": [{"member": "Hf0.5Zr0.5O2", "note": "In PBEsol and HSE06 the tetragonal cell has distorted with the cell's own period, and only 41 to 53% of the Hf and Zr that could have eight bonds keep them. That can halve its permittivity. The other methods are in a less distorted form. The tetragonal phase's ions don't respond linearly to fields of ±1 MV/cm in r²SCAN+rVV10, so its linear values may hold only for much smaller ones. The tetragonal phase's atoms moved further after its cell was relaxed, which leaves a stress of 0.9 GPa in PBEsol.", "r²SCAN+rVV10": 69.9, "PBEsol": 43.0, "LDA": 72.1, "HSE06": 30.1}, {"member": "HfO2", "note": "In every method the tetragonal cell has distorted with the cell's own period, and only 6 to 50% of the Hf and Zr that could have eight bonds keep them. That can halve its permittivity. In r²SCAN+rVV10 the tetragonal cell would deform if it were wholly free, so its permittivity is only that of a held cell. The other methods weren't tested for that.", "PBEsol": 25.6, "LDA": 30.8}, {"member": "ZrO2", "note": "In r²SCAN+rVV10, r²SCAN, PBEsol and HSE06 the tetragonal cell has distorted with the cell's own period, and only 22 to 78% of the Hf and Zr that could have eight bonds keep them. That can halve its permittivity. The tetragonal phase's atoms moved further after its cell was relaxed, which leaves a stress of 0.4 GPa in PBEsol.", "r²SCAN+rVV10": 51.6, "r²SCAN": 43.9, "PBEsol": 39.7, "LDA": 45.5, "HSE06": 28.6}]}, {"quantity": "the monoclinic phase's mean static permittivity", "methods_and_checks": ["DFT, for one domain at 0 K, from structures that the learned potential PET-MAD proposed. Each functional has its own relaxations. Against measurements, the static permittivity of stress-free cells in r²SCAN+rVV10 had errors of −31 to +145% (8 values) in HfO2 and its alloys and −11 to +27% (6 values) in ZrO2 and its alloys."], "members": [{"member": "Hf0.5Zr0.5O2", "r²SCAN+rVV10": 19.2, "r²SCAN": 19.7, "PBEsol": 20.2, "LDA": 19.2, "HSE06": 18.8}, {"member": "HfO2", "r²SCAN+rVV10": 17.9, "r²SCAN": 18.4, "PBEsol": 19.0, "LDA": 18.1, "HSE06": 17.6}, {"member": "ZrO2", "r²SCAN+rVV10": 20.6, "r²SCAN": 21.1, "PBEsol": 21.6, "LDA": 20.3, "HSE06": 20.1}], "agreement": {"margin": 0.2, "all methods": {"on_each_member's_sign": {"agree": 3, "disagree": 0}, "on_each_pair's_order": {"agree": 3, "disagree": 0}}, "r²SCAN against r²SCAN+rVV10": {"on_each_member's_sign": {"agree": 3, "disagree": 0}, "on_each_pair's_order": {"agree": 3, "disagree": 0}, "mean_difference": 0.5, "mean_absolute_difference_as_percent_of_the_mean_size": 2.6, "mean_absolute_difference_in_changes_between_members_as_percent_of_their_mean_size": 0.0}, "PBEsol against r²SCAN+rVV10": {"on_each_member's_sign": {"agree": 3, "disagree": 0}, "on_each_pair's_order": {"agree": 3, "disagree": 0}, "mean_difference": 1.03, "mean_absolute_difference_as_percent_of_the_mean_size": 5.4, "mean_absolute_difference_in_changes_between_members_as_percent_of_their_mean_size": 3.7}, "LDA against r²SCAN+rVV10": {"on_each_member's_sign": {"agree": 3, "disagree": 0}, "on_each_pair's_order": {"agree": 3, "disagree": 0}, "mean_difference": -0.0333, "mean_absolute_difference_as_percent_of_the_mean_size": 0.9, "mean_absolute_difference_in_changes_between_members_as_percent_of_their_mean_size": 18.5}, "HSE06 against r²SCAN+rVV10": {"on_each_member's_sign": {"agree": 3, "disagree": 0}, "on_each_pair's_order": {"agree": 3, "disagree": 0}, "mean_difference": -0.4, "mean_absolute_difference_as_percent_of_the_mean_size": 2.1, "mean_absolute_difference_in_changes_between_members_as_percent_of_their_mean_size": 7.4}}}]}